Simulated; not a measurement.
{"film": "amorphous In–Zn oxide (In:Zn = 1:1)", "defect": "one added H", "method": "Plane-wave PAW DFT in VASP 6.6.1, with the potentials In_d, Ga_d_GW, Zn, O and H, at 450 eV, in a periodic amorphous cell of about 72 metal atoms, made self-consistent at the one k-point (¼, ¼, ¼). Each run begins with a rough one in PBEsol, which in a charged cell gives a BRMIX warning, as it starts from neutral atoms. Every run is a single point at a structure that r²SCAN relaxed in our DFT code, in a cell that a learned potential had quenched. A defect's structure is a minimum from a search about one site. It needn't be the lowest there, nor its charge the stable one. The cell has one defect for about 100 O, and a uniform background cancels any charge. Its O are matched to the perfect film's by the least movement, which also names any vacant site, and a distance from the defect is from the nearest of that site and its H. r²SCAN and LAK are meta-GGAs, and HSE06 is a screened hybrid. A shift is a core electron's binding energy, as XPS sees it, less its element's mean in the perfect cell. An initial-state shift has no hole, and is that of the depth of r²SCAN's 1s level, for the metals too. A shift with the hole comes from the cost in total energy of taking an electron from one atom's O 1s, In 3d, Ga 2p or Zn 2p shell and out of the cell, while the valence electrons relax, without spin, and the atoms and the other core electrons are held. That cost less the 1s level's depth is set against its mean over eight O, or two atoms of that metal, drawn at random from the perfect cell, and the difference is added to the initial-state shift. A defect's cell is aligned with the perfect one on the levels of the half of the atoms that lie furthest from the defect. The atoms described are any hydroxyl's O, the nearest metal to any H on metal and, where electrons are trapped, the nearby metal or pair of metals whose spheres gain most s electrons in r²SCAN. Beside an H, those must also match the metals that hold the electrons in our DFT code. If that leaves no O or no metal, the most changed one is added, which is that within 4 Å whose 1s level the defect moves most, up or down. In, Ga and Zn count as bonded to O within 2.65, 2.35 and 2.5 Å, and to H within 2.45, 2.2 and 2.25, and H to O within 1.3.", "film's_making": "The film is modelled by 7 cubic, periodic and stoichiometric cells of 162 atoms, with no surface and no hydrogen of their own. A learned potential cooled each from a melt, at 10 K/ps from 1,900 to 700 K, at no pressure. 5 more of this film's cells were dropped for beginning to crystallise. r²SCAN relaxed the cells to zero pressure, though a cube keeps a shear stress of about 1 GPa, and aged them: it put a vacancy (neutral, and +2) or a proton at each O, or a hydride beside each metal atom, relaxed, undid that and relaxed again, and kept any form that was over 0.04 eV lower with no O–O or metal–metal bond. A wider search can still find lower ones. A sputtered or ALD film isn't made so, and its structure may differ.", "known_errors": "An initial-state shift can have the wrong sign beside a defect: in our first 450 or so defects, r²SCAN's hole added 0.4 to 1.0 eV at a hydroxyl, and took 0.3 to 1.0 eV from a metal with trapped electrons, 0.2 ± 0.1 from a hydride's metal and 0.1 ± 0.2 from an O beside a vacancy. Beside a charged defect that was alone, with no free carriers, the shifts would be roughly 0.2 eV higher for each positive charge and lower for each negative one, which can be 100% of them, and that isn't added. The few drawn atoms leave the zero of the shifts with a hole unsure by about 0.04 eV, or 8% of a shift of 0.5 eV. In five defects' cells, a cutoff of 600 eV or four k-points moved r²SCAN's shifts by at most 0.01 eV, or 2% of their mean size. Between gases, such shifts were within about 5% of those of PySCF with all electrons, though each metal had only two or three gases. No larger cell was tried, and no second code has repeated a film.", "lab_check": "Against hydroxyls' measured O 1s shifts in eight crystalline hydroxides and oxyhydroxides, r²SCAN's were 14% (0.16 eV) off on average, mostly too small, which passes our bar of 25%. LAK's and HSE06's were 12% off. In amorphous InGaZnO₄, ZnGa₂O₄ and ZnAl₂O₄, seven separations of O 1s from a metal's line, less the same in that metal's own oxide, were 92% (0.23 eV) off in r²SCAN, which misses that bar, though the sources themselves scatter by 0.1 to 0.3 eV. The shifts of metal–metal bonds in GaSe and InSe had the right sign and were 33% too small, but are too few for a test. No shift at a vacancy or a hydride was checked.", "series": "XPS shifts: added H atoms in amorphous In–Zn oxide (In:Zn = 1:1)", "cell": {"name": "cell 3, site 153", "atoms_with_no_defect": "In36 Zn36 O90", "side_Å": 12.68, "film's_density_g/cm³": 6.32}, "charge": "−1", "hydrogen_is": "a hydroxyl", "atoms_within_4_Å_of_the_defect_or_described_below,_by_their_numbers_in_this_cell,_xyz_in_Å": "H 162: 0.00 0.00 0.00; O 81: -0.81 0.06 0.55; O 153: 1.48 -1.40 0.16; In 12: -0.10 -1.98 1.66; In 34: -0.93 2.11 1.21; O 159: -1.12 -1.32 -2.02; O 140: 1.31 1.60 1.71; Zn 63: 0.06 1.56 -2.22; In 32: -2.55 -0.81 -0.54; Zn 68: 2.52 0.21 1.05; O 122: 1.88 1.13 -1.84; In 8: 0.16 -2.73 -1.36; O 105: -0.85 2.81 -1.09; O 151: -1.91 -2.54 0.43; O 84: 0.82 -1.02 3.38; O 102: -3.24 0.84 -1.53; O 88: -3.08 -0.54 2.17; O 132: 0.13 0.54 -3.83; O 144: -1.08 1.66 3.33; O 110: 0.10 -3.93 0.37; In 2: -1.21 -3.38 3.82", "about_this_form": ["This form is a minimum in r²SCAN, but not in HSE06. Relaxing it in HSE06 in our DFT code led to another structure, with a move of 0.7 Å and a formation energy about 0.1 eV lower. All values here, HSE06's included, are at r²SCAN's structure.", "In r²SCAN this form's highest filled level lies over the conduction edge or within 0.3 eV of it, so in a larger cell the band may take its electrons.", "Its H is bonded as at charge +1, and metals nearby trap the two further electrons. Except in Ga-rich films with no In, such forms nearly always lie over their site's form at +1 in HSE06, even with the Fermi level at the conduction edge.", "The film doesn't go back once this defect is undone, so its changes include a lasting rearrangement."], "atoms": [{"line": "O 1s of atom 81", "is": "a hydroxyl's O", "neighbours_(and_how_many_O_each_metal_has)": "In at 2.15 Å (6 O), In at 2.23 Å (5 O), In at 2.43 Å (5 O); H at 0.976 Å", "from_the_defect_Å": 0.98, "in_the_perfect_film": "In at 2.11 Å (5 O), In at 2.15 Å (6 O), In at 2.18 Å (5 O), Zn at 2.27 Å (4 O)", "moved_from_there_Å": 0.37, "initial-state_shift_in_r²SCAN_eV": 1.04, "of_which_the_change_from_the_perfect_film_eV": 0.72, "shift_with_the_hole_eV": {"r²SCAN": 1.69, "LAK": 1.84, "HSE06": 1.74}}, {"line": "In 3d of atom 2", "is": "a metal with a share of the trapped electrons", "neighbours": "O at 2.13, 2.18, 2.18 and 2.45 Å; nearest metal In at 2.80 Å", "from_the_defect_Å": 5.24, "in_the_perfect_film": "O at 2.08, 2.10, 2.13, 2.22 and 2.33 Å; nearest metal In at 3.06 Å", "moved_from_there_Å": 0.17, "s_electrons_gained_in_r²SCAN": 0.16, "initial-state_shift_in_r²SCAN_eV": 0.17, "of_which_the_change_from_the_perfect_film_eV": -0.21, "shift_with_the_hole_eV": {"r²SCAN": -0.49, "LAK": -0.56, "HSE06": -0.6}}, {"line": "In 3d of atom 12", "is": "a metal with a share of the trapped electrons", "neighbours": "O at 2.18, 2.26, 2.26, 2.34 and 2.43 Å; nearest metal In at 2.80 Å", "from_the_defect_Å": 2.59, "in_the_perfect_film": "O at 2.07, 2.10, 2.12, 2.18 and 2.33 Å; nearest metal Zn at 3.03 Å", "moved_from_there_Å": 0.67, "s_electrons_gained_in_r²SCAN": 0.07, "initial-state_shift_in_r²SCAN_eV": 0.57, "of_which_the_change_from_the_perfect_film_eV": 0.06, "shift_with_the_hole_eV": {"r²SCAN": 0.01, "LAK": -0.04, "HSE06": -0.08}}], "other_atoms_within_4_Å": {"columns": "the atom (and its neighbours), its distance from the defect in Å, its initial-state shift in r²SCAN, and the change in that from the perfect film, in eV", "rows": ["O 153 (In3Zn) 2.04 0.23 -0.21", "In 34 (6 O) 2.60 0.17 0.11", "O 159 (In2Zn) 2.66 -0.21 -0.12", "O 140 (In3Zn) 2.68 -0.31 -0.04", "Zn 63 (3 O, was 4 O) 2.72 0.74 0.20", "In 32 (5 O) 2.73 -0.27 -0.07", "Zn 68 (4 O) 2.74 0.33 0.10", "O 122 (InZn2, was InZn3) 2.86 -0.29 -0.40", "In 8 (5 O) 3.05 0.41 -0.16", "O 105 (In3Zn) 3.14 0.54 0.24", "O 151 (In4) 3.21 -0.23 -0.57", "O 84 (In3Zn, was In2Zn) 3.62 -0.27 -0.09", "O 102 (In3Zn) 3.68 -0.06 0.01", "O 88 (In3, was In4) 3.81 -0.30 -0.14", "O 132 (InZn3) 3.87 -0.28 -0.46", "O 144 (In3Zn) 3.87 0.29 -0.25", "O 110 (In4) 3.95 -0.07 -0.81"]}, "initial-state_shifts_in_r²SCAN_of_the_cell's_89_O_other_than_a_hydroxyl's": {"mean_change_from_the_perfect_film_of_the_12_within_4_Å_eV": -0.24, "greatest_eV": {"here": 0.64, "at_the_same_sites_in_the_perfect_film": 0.82}, "number_over_+0.8_eV": {"here": 0, "at_the_same_sites_in_the_perfect_film": 1}}, "rough_addition_to_the_shifts_beside_the_defect_if_it_were_alone,_with_no_background_or_free_carriers,_as_a_point_charge_in_the_film's_calculated_static_permittivity_eV": -0.19, "mean_seconds_for_one_hole_on_16_vCPUs,_with_the_last_two_starting_from_r²SCAN's_orbitals": {"the start in PBEsol": 224, "r²SCAN": 455, "LAK": 474, "HSE06": 2098}, "run_times": ["r²SCAN ground state, with core levels and field gradients, in VASP, 2 runs (162 to 163 atoms): 647 to 690 s each on 16 vCPUs (AMD EPYC).", "single points with a core hole in r²SCAN, then LAK, then HSE06, in VASP, 3 runs (163 atoms): 2,264 to 4,217 s each on 16 vCPUs (AMD EPYC, Intel Xeon).", "LAK ground state, with core levels and field gradients, in VASP (163 atoms): 549 s on 16 vCPUs (AMD EPYC).", "HSE06 ground state, with core levels and field gradients, in VASP (163 atoms): 2,208 s on 16 vCPUs (Intel Xeon)."]}